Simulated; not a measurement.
{"property": "adsorption energy", "adsorbate": "AlMeCl2", "adsorbate_name": "dichloro(methyl)aluminium", "adsorbate_formula": "CH3AlCl2", "surface": "bare NiAl(110)", "series": ["Adsorption of the methylaluminium chlorides on bare NiAl(110), changing the number of Cl", "Adsorption of compounds of Al on bare NiAl(110), changing the ligands", "Adsorption of AlMeCl2 on bare silicides and aluminides, changing the compound"], "definition": "The energy of the slab with one adsorbate, less those of the relaxed clean slab and the free adsorbate, so that a negative one means binding. It has no zero-point, thermal or spin–orbit term.", "method": "Plane-wave PAW DFT, with a dipole correction and Gaussian smearing of 0.2 eV, extrapolated to none. r²SCAN+rVV10 relaxed the slabs at a cutoff of 570 eV with a shifted 2×2 mesh, and their energies are single points with a Γ-centred 3×3 mesh. rev-vdW-DF2 and vdW-DF2 each relaxed the lowest structure and its references again, with no search of its own (so a looser form may be lower in it) and with the slab scaled to its own lattice, at 510 eV (570 for vdW-DF2). The free adsorbate is in a box, at Γ with 0.01 eV of smearing. The DFT code's cutoffs are the middle of a smooth edge, and its single points have its search for lower electronic states. The slab's runs have no spin.", "slab": "The slab was cut from the bulk crystal, with 4 atomic layers. The lowest 2 are held at the bulk's places. Its cell has 32 Ni and 32 Al, and one adsorbate on one side, which is 1.08 per nm².", "search": "The learned potential PET-MAD with D3 and another learned potential proposed poses from 240 starts and 48 further moves. DFT took a few steps in 10 trials, and went on to relax 3. The search was for the whole molecule, and didn't look for its reactions, whose products may lie much lower. Starts were put in contact, so a barrier may lie between the gas and a structure here.", "known_errors": "Against 16 measured energies of NH₃ and small organic molecules on Cu, Ag, Au and Pt, r²SCAN+rVV10 failed our check. It missed them by 0.22 eV on average (31% of their mean), always binding too strongly, and changes between like cases by 0.22 eV (42%). The other methods' errors in the energies were 11% in rev-vdW-DF2, 34% in vdW-DF2 and 55% in RPBE (4 cases). None of those adsorbates had Al or Cl. Against the RPA on its own structures, on Cu, Ru, Mo and TiN, r²SCAN+rVV10 bound molecules more strongly by 0.42 eV on average (44%, in 38 cases), and atoms and radicals by 0.45 eV (12%, in 17). rev-vdW-DF2 did so by 21% and 13%. In 70 random cases, two searches that were at least as thorough as this one differed by over 0.05 eV in five (by up to 1.2 eV, or about 50%), and in a sixth only one of them found a minimum with the molecule whole. So a lower structure is missed in a few per cent or more. In 25 cases, 1.3 to 2 times the area moved the energy by 0.02 eV on average (1%), and 0.19 at most. On ten metallic faces two more held layers moved CO's and O's energies by 0.06 eV on average (2%), and by 0.13 at most.", "notes": ["The energies count from a single molecule, but its vapour can be largely dimers or larger clusters, from which it would bind less strongly."], "adsorption_energy_eV": {"r²SCAN+rVV10": -1.67, "rev-vdW-DF2": -1.54, "vdW-DF2": -0.86}, "agreement": "The 3 functionals agree on the sign. They span 0.81 eV, or 49% of r²SCAN+rVV10's value.", "log10_of_the_desorption_rate_per_s": {"about": "Only an estimate, which takes the binding energy for the barrier. Its prefactor of 1e16 per second is assumed, and could be off by two or three powers of ten. Each 0.1 eV of error in the energy is about another, and r²SCAN+rVV10 mostly binds too strongly, so the true rate is probably higher, and may lie outside the range. A reaction may come first.", "150 °C": {"r²SCAN+rVV10": -4, "range_over_the_functionals": [-4, 6]}, "300 °C": {"r²SCAN+rVV10": 1, "range_over_the_functionals": [1, 8]}}, "in_r²SCAN+rVV10": {"geometry": {"about": "A bond here is a distance within 0.4 Å of the sum of two covalent radii, or 0.3 Å with H.", "binding": "Its Al is bonded to 1 Ni of the surface; 2 of its Cl are each bonded to 1 Al of the surface.", "bonds_to_the_surface": {"adsorbate Al (which had bonds to 1 C and 2 Cl) to surface Ni": {"ang": [2.36], "bond_index_ICOBI": [0.37]}, "adsorbate Cl (which had bonds to 1 Al) to surface Al": {"ang": [2.42, 2.43], "bond_index_ICOBI": [0.41, 0.41]}}, "height_of_its_lowest_Al_over_the_outermost_Al_and_Ni_ang": 2.24, "its_most_changed_bonds_free_and_adsorbed_ang": {"Al–Cl": [[2.087, 2.29], [2.087, 2.289]], "Al–C": [[1.923, 1.943]], "C–H": [[1.09, 1.094], [1.092, 1.094], [1.093, 1.094]]}, "angles_free_and_adsorbed_deg": {"at its bonded Al": [[116.7, 121.2, 122.1], [103.9, 107.0, 107.1]]}, "largest_move_in_the_slab_but_for_H_ang": {"Al": 0.18}, "shortest_distance_to_its_periodic_images_ang": 5.92}, "parts_of_the_energy_eV": {"straining_the_slab": 0.17, "straining_the_adsorbate": 1.44, "between_its_periodic_images_without_the_slab": -0.01, "joining_the_two_in_those_shapes": -3.27}, "rVV10's_term_within_the_whole_eV": -0.41, "bader_charges_e": {"net_on_the_adsorbate's_atoms": -0.22, "at_its_closest_bonds_before_and_after": {"adsorbate Al (which had bonds to 1 C and 2 Cl)": [2.39, 2.28], "surface Ni": [-1.8, -2.52], "adsorbate Cl (which had bonds to 1 Al)": [-0.83, -0.88], "surface Al": [1.51, 1.79]}}, "dipole_of_the_free_adsorbate_debye": 2.0, "work_function_clean_and_covered_eV": [4.87, 4.99], "d_band_centre_of_the_clean_site_from_the_fermi_level_eV": {"Ni": -1.65}, "other_relaxed_structures": [{"binding": "Its Al is bonded to 1 Ni of the surface; 2 of its Cl are each bonded to 1 Al of the surface.", "closest_bonds": ["adsorbate Al (which had bonds to 1 C and 2 Cl) to surface Ni, 2.36 Å", "adsorbate Cl (which had bonds to 1 Al) to surface Al, 2.42 Å"], "energy_from_the_same_zero_eV": -1.63}, {"binding": "Its Al is bonded to 1 Ni of the surface; 1 of its Cl is bonded to 1 Al of the surface; 1 of its Cl is bonded to 1 Ni of the surface.", "closest_bonds": ["adsorbate Al (which had bonds to 1 C and 2 Cl) to surface Ni, 2.41 Å", "adsorbate Cl (which had bonds to 1 Al) to surface Al, 2.42 Å"], "energy_from_the_same_zero_eV": -1.46}], "structure": {"about": "In Å, from the slab's nearest atom, with z along the outward normal.", "cell_ang": [[11.43, 0.0, 0.0], [-5.715, 8.082, 0.0], [0.0, 0.0, 27.0]], "adsorbate": ["Al 0.19 0.00 2.35", "C -1.22 -0.01 3.69", "H -0.81 0.00 4.70", "H -1.85 -0.90 3.60", "H -1.88 0.86 3.58", "Cl 1.52 1.80 2.79", "Cl 1.53 -1.80 2.79"], "nearest_atoms_of_the_slab": ["Ni 0.00 0.00 0.00", "Al 1.44 -2.02 0.37", "Al 1.44 2.02 0.38", "Al -1.42 2.03 0.17", "Al -1.43 -2.02 0.17", "Ni 2.91 0.00 -0.03", "Al 4.33 -2.03 0.19", "Ni -2.86 0.00 -0.01", "Ni 2.88 -4.03 -0.02", "Ni 2.88 4.03 -0.01", "Al 4.33 2.03 0.19", "Ni 0.01 -4.03 -0.02", "Ni 0.01 4.03 -0.02"]}}, "as_the_other_functionals_relaxed_it": {"rev-vdW-DF2": {"lattice_longer_by_percent": 0.8, "bond_from_its_Al_to_Ni_ang": 2.38}, "vdW-DF2": {"lattice_longer_by_percent": 2.8, "bond_from_its_Al_to_Ni_ang": 2.44}}, "orbital_levels_from_the_vacuum_eV": {"about": "An empty level within 1.2 eV of the vacuum is left out.", "r²SCAN+rVV10": {"free_adsorbate": {"highest_filled": -7.84, "lowest_empty": -1.33}}}, "runs_below": "They are those on the slab with its adsorbate, and any that ran out of memory. The references' had like inputs, and are left out with their warnings. The first steps were stopped after six on purpose, which the DFT code can call a failure.", "run_times": ["relaxations with a learned potential, and not DFT (71 atoms): 33 s on one shared H100.", "search for poses with the learned potential PET-MAD-S 1.6.0 and D3 (71 atoms): 755 s on 16 vCPUs (AMD EPYC).", "r²SCAN+rVV10 first steps from several poses in the DFT code, 3 runs (71 atoms): 212 to 2,083 s each on 8 vCPUs (AMD EPYC, Intel Xeon).", "r²SCAN+rVV10 relaxation (71 atoms): 128 s on 8 vCPUs (AMD EPYC).", "r²SCAN+rVV10 single point, 3 runs (71 atoms): 212 to 519 s each on 8 vCPUs (AMD EPYC).", "rev-vdW-DF2 relaxation (71 atoms): 119 s on 8 vCPUs (Intel Xeon).", "rev-vdW-DF2 single point (71 atoms): 78 s on 8 vCPUs (Intel Xeon).", "vdW-DF2 relaxation (71 atoms): 222 s on 8 vCPUs (Intel Xeon).", "vdW-DF2 single point (71 atoms): 68 s on 8 vCPUs (AMD EPYC)."]}